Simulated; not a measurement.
{"formula": "RuRh4Pt7", "space_group": "P-3m1", "property": "magnetocrystalline anisotropy and orbital moments", "method": {"name": "r²SCAN with spin–orbit coupling, in the projected form, by second variation, summed by tetrahedra", "program": "dft", "known_error": "On 20 ferromagnetic metals in our tests, given their measured structures and orders, it had the measured easy direction for 16 and the anisotropy constant within a factor of two for 10, but another order can reverse its sign. r²SCAN has no unique form for spins that can tilt. On 60 random magnets with small cells, in the DFT code but with smearing, older PAW data and coarser k-meshes, the spin–orbit part in its multicollinear form, which we trust less, differed from the projected form's by a median of 21%, and had the other sign for 6. In the projected form, second variation came within 10% of self-consistent runs for 56 of the 58 of those that had both."}, "notes": ["With so heavy an element, second variation can be a third off a self-consistent result.", "The anisotropy is for 0 K, and includes the dipolar energy. We haven't tested the orbital moments against measurements.", "The remaining notes are on the crystal's structure and ground state.", "The magnetic orders were compared without spin–orbit coupling, which is strong on Rh, and can change which is lowest."], "caution": "The crystal's structure or ground state is in some doubt; see the notes after the results.", "values": {"anisotropy_constant_MJ_per_m3": 0.82, "anisotropy_energy_meV_per_magnetic_atom": 0.22, "easy_axis": "c", "direction_is_clear_of_the_k_point_error": true, "orbital_moments_μB": {"spins along c": {"Rh1": 0.036, "Rh2": 0.042, "Pt2": 0.057, "Pt3": 0.068, "Pt4": 0.017}, "spins along a": {"Rh1": 0.037, "Rh2": 0.027, "Pt2": 0.059, "Pt3": 0.073, "Pt4": 0.013}}}, "structure": {"cell": {"a": 2.747, "c": 26.877}, "sites": [["Ru", "1a", 0, 0, 0], ["Rh", "2d", "1/3", "2/3", 0.1648], ["Rh", "2d", "1/3", "2/3", 0.4174], ["Pt", "1b", 0, 0, 0.5], ["Pt", "2c", 0, 0, 0.2478], ["Pt", "2d", "1/3", "2/3", 0.6652], ["Pt", "2d", "1/3", "2/3", 0.9186]], "relaxed_in": "r²SCAN", "starting_structure": "a calculated one from the Alexandria database"}, "ground_state": {"method": "r²SCAN", "program": "dft", "energy_above_hull_meV_per_atom": 40, "magnetic_order": "antiferromagnetic", "kind_of_order_is_decided_in_this_method": false}, "notes_on_the_results": {"notes": ["In the calculated order, spins are parallel out to 3.87 Å, and opposed in all of the Rh2–Rh2 pairs at 4.71 Å and in none of the Pt3–Rh2 pairs at 4.75 Å. An element's sites are numbered as they come in the structure. The real crystal's pattern can be another.", "Spin–orbit coupling is added to the collinear state by second variation. In r²SCAN the spin moments within atomic spheres are Rh1 ±0.53, Rh2 ±0.72, Pt2 ±0.31, Pt3 ±0.37, Pt4 ±0.11 μB. Some of those are much larger than the ground state's, so what follows is for another magnetic state than the ground state's values are. The magnetic atoms are taken to be those of Rh2 and Pt3.", "The easy axis is c. Spins at right angles to it, along a, cost 0.224 meV per magnetic atom more, so K = 0.82 MJ/m³, to within about 0.23 from the k-points and how they are summed.", "In meV per magnetic atom, the energy along a less that along c is made of +0.257 from spin–orbit coupling in second variation with smearing, −0.023 from removing the smearing and −0.011 from the dipolar fields between the atoms (without a sample's shape). Half the change in each element's spin–orbit energy is Ru +0.015, Rh −0.073, Pt +0.248. That splits what two elements cause together equally between them, and would add up to the first part if second order were exact.", "Orbital moments are means over a site's atoms, projected on orthogonalised (Löwdin) atomic orbitals, in second variation, and positive where parallel to the atom's spin.", "The dipolar part is summed over the spin density of the run without spin–orbit coupling. It leaves out each atom's field on itself, taking an atom to be all the points that lie nearest to it.", "In its projected form, r²SCAN sees the spin density only along the direction that is being tested, so a tilt of the spins away from that direction has no exchange field.", "The moments in this calculation differ from the ground state's by up to 0.39 μB, so it may be in another electronic state, with another anisotropy.", "The finest k-mesh has 10,584 points. The directions' energies are summed on it by tetrahedra, which have no smearing but converge more slowly with the k-mesh. The density, the spin and orbital moments and the elements' shares have a Gaussian smearing of 0.1 eV. The PAW data and the cutoff, of 627 eV, are the defaults of the DFT code.", "The remaining notes are on the crystal's structure and ground state.", "The magnetic order is undecided, since the lowest states are too close to rank with confidence. DFT often gives a metal weak moments that the real one lacks, so this one's may not be real."]}, "run_times": {"this_property": ["r²SCAN single point (12 atoms, 392 k-points, spin-polarised): 62 s on 8 vCPUs (Intel Xeon).", "NumPy and SciPy, dipolar sum over the spin density: 6 s on 8 vCPUs (Intel Xeon).", "r²SCAN single point with force-theorem magnetic anisotropy, continued from the converged state, 3 runs (12 atoms, 392 k-points, spin-polarised): from 2.1 min to 20 min (10,584-point k-mesh for the non-self-consistent bands) on 8 vCPUs (Intel Xeon), summing to 30 min.", "Together these used 4.2 vCPU-hours."]}}